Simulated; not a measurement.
{"formula": "Ta4Ni5Sn5", "space_group": "I-4", "property": "electric field gradients and quadrupole couplings", "method": {"name": "r²SCAN", "program": "our DFT code", "known_error": "In our tests on 74 crystals, 83 quadrupole couplings of various elements lay typically 10% from the measured ones, and within 25% four times in five, though small ones can be far off."}, "notes": ["The gradients are for atoms at rest. Vzz is the tensor's principal value of largest size. A coupling is the size of eQVzz/h, for the isotope's tabulated quadrupole moment Q (Stone, IAEA, INDC(NDS)-0833, 2021). A site's number counts its element's sites in the structure's order.", "Spin–orbit coupling is left out, which can move the gradients at and beside Ta and Sn. In our tests it moved some heavy elements' by next to nothing, and Bi's in Bi₂Se₃ by over half.", "The remaining notes are on the crystal's structure and ground state.", "In an intermetallic compound, boride, carbide or silicide of a transition metal, the gap in r²SCAN can be too wide as well as too narrow."], "caution": "Some of these results are doubtful; see the notes after them.", "values": {"sites": {"Ta": {"Vzz_1e21_V_per_m2": 4.48, "asymmetry": 0.69, "isotope": "181Ta", "quadrupole_coupling_size_MHz": 344, "highest_NQR_line_MHz": 69.9}, "Ni1": {"Vzz_1e21_V_per_m2": -1.3, "asymmetry": 0.0, "Vzz_axis": "along c", "isotope": "61Ni", "quadrupole_coupling_size_MHz": 5.11, "highest_NQR_line_MHz": 2.55}, "Ni2": {"Vzz_1e21_V_per_m2": -2.78, "asymmetry": 0.3, "Vzz_axis": "at 70° to its shortest bond (to Ta)", "isotope": "61Ni", "quadrupole_coupling_size_MHz": 10.9, "highest_NQR_line_MHz": 5.53}, "Sn1": {"Vzz_1e21_V_per_m2": 18.1, "asymmetry": 0.0}, "Sn2": {"Vzz_1e21_V_per_m2": 11.0, "asymmetry": 0.93}}}, "structure": {"cell": {"a": 9.344, "c": 5.94}, "sites": [["Ta", "8g", 0.0981, 0.1995, 0.2542], ["Ni", "2a", 0, 0, 0], ["Ni", "8g", 0.1078, 0.7136, 0.4771], ["Sn", "2c", 0, 0.5, 0.25], ["Sn", "8g", 0.0898, 0.2192, 0.7566]], "relaxed_in": "r²SCAN", "starting_structure": "a calculated one from the Open Quantum Materials Database"}, "ground_state": {"method": "r²SCAN", "program": "our DFT code", "energy_above_hull_meV_per_atom": 0, "magnetic_order": "none"}, "notes_on_the_results": {"notes": ["By Löwdin's projections, Ni1's d orbitals hold 8.79 electrons, and dxy + dx²−y² − (dxz + dyz)/2 − dz² is −0.02, with z along the axis of Vzz; Ni2's d orbitals hold 8.81 electrons, and dxy + dx²−y² − (dxz + dyz)/2 − dz² is −0.17, with z along the axis of Vzz. These counts move charge from anions to cations, so they compare only between sites with like neighbours, and to about 0.03 electron. A positive imbalance makes Vzz more positive, but uneven p orbitals, which aren't counted, often outweigh it.", "The gradient at Ni1 and Ni2 is less sure than the known error says. In our repeats of gradients over 0.3 × 10²¹ V/m² that passed our other checks, our DFT code's and VASP's sizes differed by over a quarter at 17 of 48 sites of Ni and 12 of 44 of Ir, against 4% of all others.", "Where the asymmetry is near 1, Vzz's sign and axis say little."]}, "run_times": {"this_property": ["Our DFT code, r²SCAN single point with electric field gradients (14 atoms, 160 k-points): 52 s on 4 vCPUs (AMD EPYC).", "Our DFT code, r²SCAN single point (14 atoms, 160 k-points): 62 s on 4 vCPUs (AMD EPYC).", "Together these used 7.6 vCPU-minutes."]}}